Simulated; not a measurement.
{"formula": "YCu3S3", "space_group": "P-31m", "property": "electric field gradients and quadrupole couplings", "method": {"name": "r²SCAN", "program": "dft", "known_error": "In our tests on 74 crystals, 83 quadrupole couplings of various elements lay typically 10% from the measured ones, and within 25% four times in five, though small ones can be far off."}, "notes": ["The gradients are for atoms at rest. Vzz is the tensor's principal value of largest size. A coupling is the size of eQVzz/h, for the isotope's tabulated quadrupole moment Q (Stone, IAEA, INDC(NDS)-0833, 2021).", "The remaining notes are on the crystal's structure and ground state.", "r²SCAN puts Cu's and Ag's filled d levels too high, so such a compound's gap is typically 0.6 to 1.1 eV too narrow, and can close."], "structure": {"cell": {"a": 6.649, "c": 6.37}, "sites": [["Y", "2c", "1/3", "2/3", 0], ["Cu", "6k", 0.3399, 0, 0.3704], ["S", "6k", 0.3308, 0, 0.7475]], "relaxed_in": "r²SCAN", "starting_structure": "a guess, made by putting other elements into another crystal's structure, and relaxing or resizing it with learned potentials"}, "values": {"sites": {"Y": {"Vzz_1e21_V_per_m2": 0.2, "asymmetry": 0.0}, "Cu": {"Vzz_1e21_V_per_m2": 1.42, "asymmetry": 0.67, "Vzz_axis": "towards a neighbouring S", "isotope": "63Cu", "quadrupole_coupling_size_MHz": 7.54, "highest_NQR_line_MHz": 4.04}, "S": {"Vzz_1e21_V_per_m2": 0.81, "asymmetry": 0.1, "isotope": "33S", "quadrupole_coupling_size_MHz": 1.35, "highest_NQR_line_MHz": 0.678}}}, "ground_state": {"method": "r²SCAN", "program": "dft", "energy_above_hull_meV_per_atom": 0, "magnetic_order": "none"}, "notes_on_the_results": {"notes": ["By Löwdin's projections, Cu's d orbitals hold 9.80 electrons, and dxy + dx²−y² − (dxz + dyz)/2 − dz² is +0.02, with z along the axis of Vzz. These counts move charge from anions to cations, so they compare only between sites with like neighbours, and to about 0.03 electron. A positive imbalance makes Vzz more positive, but uneven p orbitals, which aren't counted, often outweigh it."]}, "run_times": {"this_property": ["r²SCAN single point with electric field gradients (14 atoms, 192 k-points): 20 s on 4 vCPUs (AMD EPYC).", "r²SCAN single point (14 atoms, 192 k-points): 25 s on 4 vCPUs (AMD EPYC).", "Together these used 3.0 vCPU-minutes."]}}